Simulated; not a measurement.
{"formula": "PtGa2I4Br4", "space_group": "C2/m", "property": "electric field gradients and quadrupole couplings", "method": {"name": "r²SCAN+rVV10", "program": "dft", "known_error": "In our tests on 74 crystals, 83 quadrupole couplings of various elements lay typically 10% from the measured ones, and within 25% four times in five, though small ones can be far off."}, "notes": ["The gradients are for atoms at rest. Vzz is the tensor's principal value of largest size. A coupling is the size of eQVzz/h, for the isotope's tabulated quadrupole moment Q (Stone, IAEA, INDC(NDS)-0833, 2021). A site's number counts its element's sites in the structure's order.", "Spin–orbit coupling is left out, which can move the gradients at and beside Pt and I. In our tests it moved some heavy elements' by next to nothing, and Bi's in Bi₂Se₃ by over half.", "The remaining notes are on the crystal's structure and ground state.", "With spin–orbit coupling a gap in r²SCAN+rVV10 is usually too narrow, so it needn't be nearer the real one than the gap without."], "caution": "The crystal's structure or ground state is in some doubt; see the notes after the results.", "structure": {"cell": {"a": 13.214, "b": 7.891, "c": 7.337, "beta": 93.25}, "sites": [["Pt", "2a", 0, 0, 0], ["Ga", "4i", 0.214, 0, 0.3484], ["I", "8j", 0.1172, 0.2334, 0.1516], ["Br", "4i", 0.1624, 0, 0.6433], ["Br", "4i", 0.386, 0, 0.3278]], "relaxed_in": "r²SCAN+rVV10", "starting_structure": "a calculated one from the Open Quantum Materials Database"}, "values": {"sites": {"Pt": {"Vzz_1e21_V_per_m2": null}, "Ga": {"Vzz_1e21_V_per_m2": 7.08, "asymmetry": 0.64, "isotope": "69Ga", "quadrupole_coupling_size_MHz": 29.3, "highest_NQR_line_MHz": 15.6}, "I": {"Vzz_1e21_V_per_m2": -62.0, "asymmetry": 0.42, "isotope": "127I", "quadrupole_coupling_size_MHz": 1031, "highest_NQR_line_MHz": 299}, "Br1": {"Vzz_1e21_V_per_m2": 42.0, "asymmetry": 0.0, "Vzz_axis": "towards a neighbouring Ga", "isotope": "79Br", "quadrupole_coupling_size_MHz": 314, "highest_NQR_line_MHz": 157}, "Br2": {"Vzz_1e21_V_per_m2": 43.6, "asymmetry": 0.01, "Vzz_axis": "along a (towards a neighbouring Ga)", "isotope": "79Br", "quadrupole_coupling_size_MHz": 325, "highest_NQR_line_MHz": 163}}}, "ground_state": {"method": "r²SCAN+rVV10", "program": "dft", "energy_above_hull_meV_per_atom": 14, "magnetic_order": "none"}, "notes_on_the_results": {"notes": ["In 10²¹ V/m², Vzz comes out as −22.0 (asymmetry 0.01) at Pt. That isn't given as a value, since it's what is left of large parts that cancel, on which our codes have disagreed.", "By Löwdin's projections, Br1's p orbital along the axis of Vzz holds 1.53 electrons, and the two across it 1.90 each on average; Br2's p orbital along the axis of Vzz holds 1.52 electrons, and the two across it 1.90 each on average. These counts move charge from anions to cations, so they compare only between sites with like neighbours, and to about 0.03 electron. In our tests such counts followed large changes of a gradient, but not always those of about 10%.", "The remaining notes are on the crystal's structure and ground state.", "In our tests on crystals of molecules, so narrow a gap in r²SCAN+rVV10 was typically 25 to 40% narrower than HSE06's."]}, "run_times": {"this_property": ["r²SCAN+rVV10 single point with electric field gradients (11 atoms, 5×5×5 k-mesh): 13 s on 16 vCPUs (Intel Xeon).", "r²SCAN+rVV10 single point (11 atoms, 5×5×5 k-mesh): 20 s on 16 vCPUs (Intel Xeon).", "Together these used 8.8 vCPU-minutes."]}}